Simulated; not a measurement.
{"formula": "SnGeS2", "space_group": "Pmc2_1", "property": "effective masses", "method": {"name": "r²SCAN+rVV10 without spin–orbit coupling or phonons, as the bare bands' conductivity masses, averaged over each edge's carriers at 300 K", "program": "The DFT code and BoltzTraP2 26.3.1", "known_error": "In our tests against HSE06 with spin–orbit coupling, r²SCAN's mean masses were 8% off for the electrons of 12 semiconductors and 13% off for the holes of nine, which were mostly too light."}, "notes": ["The layers lie in the ab plane.", "A carrier's mass is the harmonic mean over directions.", "The distance to the next band is the least at one k-point, among the states within 0.1 eV of the edge.", "Spin–orbit coupling on its heavy atoms can change the masses markedly.", "Coordinates of k are in the reciprocal axes of the conventional cell."], "caution": "The crystal's structure or ground state is in some doubt; see the notes after the results.", "values": {"electron_mass_mₑ": 0.4, "electron_masses_by_direction_mₑ": {"along c": 0.33, "along b": 0.35, "along a": 0.63}, "electron_mass_within_layers_mₑ": 0.45, "electron_density_of_states_mass_mₑ": 0.68, "effective_density_of_conduction_states_at_300_K_per_cm3": 1.4e+19, "conduction_bottom_at": "near k = (0.5, 0.11, 0)", "distance_to_the_next_conduction_band_eV": 0.3, "hole_mass_mₑ": 0.54, "hole_masses_by_direction_mₑ": {"along a": 0.35, "along b": 0.57, "along c": 1.0}, "hole_mass_within_layers_mₑ": 0.43, "hole_density_of_states_mass_mₑ": 0.59, "effective_density_of_valence_states_at_300_K_per_cm3": 1.1e+19, "valence_top_at": "zone-boundary point k = (0, 0.5, 0)", "distance_to_the_next_valence_band_eV": 0.25}, "structure": {"cell": {"a": 3.777, "b": 4.446, "c": 10.802}, "sites": [["Sn", "2a", 0, 0.1217, 0], ["Ge", "2b", 0.5, 0.3877, 0.2381], ["S", "2a", 0, 0.262, 0.7571], ["S", "2b", 0.5, 0.273, 0.4552]], "relaxed_in": "r²SCAN+rVV10", "starting_structure": "a calculated one from the Open Quantum Materials Database"}, "ground_state": {"method": "r²SCAN+rVV10", "program": "dft", "energy_above_hull_meV_per_atom": 20, "magnetic_order": "none"}, "notes_on_the_results": {"notes": ["The remaining notes are on the crystal's structure and ground state.", "At its size, the gap in r²SCAN+rVV10 is typically 20 to 40% too narrow, by our tests, and can be under half the real one."]}, "run_times": {"this_property": ["r²SCAN+rVV10 single point with band energies, 2 runs (8 atoms, 60 k-points): 7 s (bands at 1 k-point) and 17 s (bands at 64 k-points) on 4 vCPUs (AMD EPYC).", "r²SCAN+rVV10 single point with band energies, 5 runs (8 atoms, 60 k-points): from 8 s to 11 s (both of those: bands at 320 k-points) on 16 vCPUs (AMD EPYC), summing to 48 s.", "BoltzTraP2, band interpolation and Boltzmann transport (8 atoms, 4 bands, 814 irreducible k-points): 37 s on 4 vCPUs (AMD EPYC).", "Together these used 17 vCPU-minutes."]}}